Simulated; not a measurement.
{"fragment": "N2H4", "formula": "H4N2", "covered_by": "F*, 12 in the cell, or 11.9 a nm²", "face": "Rh(111)", "about": "Part of a network of reactions for the thermal atomic layer deposition of Rh on itself. The slab was cut from the crystal at rev-vdW-DF2's lattice (a = 3.811 Å), and is 6.6 Å thick, with its lowest 50% of atoms held. In rev-vdW-DF2's tests of this slab with Cl, CO and an adatom, a finer k-mesh than the energies' moved an energy of adsorption by up to 0.01 eV (0.6%), a wider cell (where the site was the same) by 0.04 eV (2.1%), and more held layers by 0.06 eV (3.0%), where the percentages are of those energies' mean size. The clean slab has no moment in rev-vdW-DF2, but r²SCAN+rVV10 has a magnetic state that is 3 meV an atom lower, which isn't used.", "method": "Plane-wave PAW DFT in our DFT code. rev-vdW-DF2 made the structures and vibrations, from starts that learned potentials proposed, and r²SCAN+rVV10, optB88-vdW and RPBE are single points on those structures. optB88-vdW is close kin to rev-vdW-DF2, so their agreement shows little. RPBE has no dispersion, so it binds large fragments too weakly, to the slab and to each other. A star marks what is adsorbed. Energies are electronic, with no zero-point energy unless they say so. PET-MAD ran with D3 dispersion. The slab is Rh64, with its lowest 32 atoms held, in a cell of 1.01 nm² by 22.5 Å, with a dipole correction. Its k-mesh is 2×2 shifted for structures and 3×3 shifted for energies, which are extrapolated from a Gaussian smearing of 0.2 eV. Each energy had a search for lower electronic states. rev-vdW-DF2's also tested for a magnet, and the other methods have spin only where it found one. In a bond or a structure the slab's atoms are marked (s) and the layer's (l), and z is from the slab's highest atom under the layer alone. Atoms count as bonded within 1.22 times the sum of their covalent radii plus 0.1 Å, and hollows of different stacking aren't told apart. Wavenumbers are with the slab held still, so by the reduced mass the stretch of a bond to one of its atoms is too low, by up to about half where that atom is much the lighter. The layer is held still too, so the stretch of a heavy atom's bond to one of its light atoms can be several times too low. The layer's copies are spectators, and whatever the equation names is added to them. Every structure has that same count, which stay whole on the slab but are arranged anew, and its energy is taken against the layer alone, as its own search arranged it, which needn't be the lowest way. What is added can squeeze the spectators into the rest of a small cell, which can cost more than on a wide face at this coverage. Only a metal atom that is added, bare or in a complex, may bond to spectators, and not if one of its ligands is their like. Any other bond to one counts as another species, and so as another step. Whether such a layer would form, or last at a process's temperature, isn't tested here.", "the_layer_alone_in_rev-vdW-DF2": {"copies_by_their_bonds": {"F to 2 Rh": 6, "F to 1 Rh": 4, "F to 3 Rh": 2}}, "known_errors": ["Against 9 binding energies of H, O and small molecules on Ru, Rh and Ir, derived from measurements, the mean absolute error was 0.33 eV (29% of the mean size) in rev-vdW-DF2, 0.49 (43%) in r²SCAN+rVV10, 0.33 (29%) in optB88-vdW and 0.29 (25%) in RPBE. In rev-vdW-DF2, all of them were too strong. RPBE's error is mostly that of NH₃ and two alkanes, which it binds too weakly or not at all. In rev-vdW-DF2, 7 differences between them of over 0.2 eV (0.61 on average) were 25% off, and 100% had the right sign. So rev-vdW-DF2 missed our pass mark (0.2 eV and 25%, with differences under 50% off and 85% right in sign). Trends between faces are barely tested. No measured case had a halogen, a precursor or a large ligand, or was on Mo or a compound.", "That check is of clean faces. Among spectators only two values were checked, water's binding among O on Ru and CO's barrier to burning among O on Rh (with 0.44 of a layer, against the measured 0.5), and the mean absolute error was 0.18 eV (20% of the mean size) in rev-vdW-DF2, 0.33 (37%) in r²SCAN+rVV10, 0.18 (21%) in optB88-vdW and 0.27 (30%) in RPBE. These are too few for a pass.", "A lower arrangement may exist. A fragment that is no step's reactant has seldom had such a start.", "Of 161 random states and tops on covered faces, a search twice as long from another seed found one lower by over 0.1 eV for 29 (18%), by 1.12 eV at most, and only a higher one for 25. It found one for 1 of the 2 that had none.", "In 14 random cases with no spin in the narrower cells, VASP's r²SCAN+rVV10 gave the saddles' heights over their two ends within 0.008 eV of this program's on average (1.0% of their mean size), and 0.04 eV at worst."], "search": "The learned potential PET-MAD relaxed 72 starts, and then 64 changes to the lowest. Another learned potential relaxed the lowest again. DFT relaxed 3 of the proposed structures.", "reaction": "N2H4(g) → N2H4*", "its_energy_eV": {"covered": {"rev-vdW-DF2": -3.26, "r²SCAN+rVV10": -3.52, "optB88-vdW": -3.26, "RPBE": -1.9, "range": "1.62 eV, 54% of their mean size (0.26 eV without RPBE)", "signs": "agree"}, "clean": {"rev-vdW-DF2": -1.56, "r²SCAN+rVV10": -1.76, "optB88-vdW": -1.52, "RPBE": -0.6}}, "rise_from_the_clean_face_eV": {"rev-vdW-DF2": -1.69, "r²SCAN+rVV10": -1.76, "optB88-vdW": -1.73, "RPBE": -1.3, "range": "0.46 eV, 28% of their mean size (0.07 eV without RPBE)", "signs": "agree"}, "in_rev-vdW-DF2": {"bonded": "N to 1 Rh (×2)", "bonded_on_the_clean_face": "N to 1 Rh (×2)", "bonds_to_the_slab_Å": {"N1–Rh(s)": [2.12], "N4–Rh(s)": [2.09]}, "own_bonds_Å": {"N1–H2": 1.03, "N1–H3": 1.04, "N1–N4": 1.44, "N4–H5": 1.04, "N4–H6": 1.04}, "bader_charge_e": 0.65, "bader_charges_e": {"N1": -0.65, "H2": 0.48, "H3": 0.49, "N4": -0.67, "H5": 0.5, "H6": 0.49}, "work_function_eV": {"the_layer_alone": 8.14, "with_it": 7.11}, "wavenumbers_cm-1": "218 284 295 388 518 731 796 937 1080 1110 1130 1313 1433 1497 3120 3198 3235 3317", "to_the_nearest_spectators_Å": ["H5–F(l) 1.85", "H3–F(l) 1.93", "H2–F(l) 1.95"], "structure_Å": "N1 0.00 0.00 1.99; H2 -0.59 -0.73 2.41; H3 0.94 0.11 2.42; N4 -0.70 1.25 1.98; H5 -1.67 1.17 2.37; H6 -0.13 2.01 2.39; Rh(s) 0.34 -0.52 -0.03; Rh(s) -0.95 1.73 -0.04; F(l) -3.31 1.88 1.88; F(l) 1.79 1.76 1.89; F(l) -2.47 -0.80 1.88"}, "run_times": ["a search for a fragment's layers with the learned potential PET-MAD (88 atoms): 1,709 s on 16 vCPUs (AMD EPYC).", "anneals by molecular dynamics, and relaxations with a learned potential, and not DFT (76 atoms): 104 s on one shared H100.", "relaxations with a learned potential, and not DFT, 2 runs (76 to 82 atoms): 2 s each on one shared H100.", "rev-vdW-DF2 relaxation of a slab in our DFT code, 7 runs (76 to 82 atoms): 58 to 238 s each on 16 vCPUs (AMD EPYC, Intel Xeon).", "rev-vdW-DF2 single point on a slab in our DFT code, with a search for lower electronic states, 3 runs (76 to 82 atoms): 21 to 598 s each on 16 vCPUs (AMD EPYC, Intel Xeon).", "a search for a fragment's poses with the learned potential PET-MAD (70 atoms): 148 s on 16 vCPUs (AMD EPYC).", "a search for a fragment's poses among spectators with the learned potential PET-MAD (82 atoms): 470 s on 16 vCPUs (AMD EPYC).", "r²SCAN+rVV10 single point on a slab in our DFT code, with a search for lower electronic states, 2 runs (76 to 82 atoms): 120 to 199 s each on 16 vCPUs (AMD EPYC).", "optB88-vdW single point on a slab in our DFT code, with a search for lower electronic states, 2 runs (76 to 82 atoms): 36 to 59 s each on 16 vCPUs (AMD EPYC).", "RPBE single point on a slab in our DFT code, with a search for lower electronic states, 2 runs (76 to 82 atoms): 35 to 43 s each on 16 vCPUs (AMD EPYC).", "rev-vdW-DF2 force constants of an adsorbate by finite differences in our DFT code (82 atoms): 386 s on 16 vCPUs (AMD EPYC)."]}